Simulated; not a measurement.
{"material": "amorphous Si₀.₉La₀.₁O₁.₁₉N₀.₅₁ on 4H-SiC", "family": "amorphous insulators on GaN and silicon carbide", "design": {"channel": "4H-SiC", "host": "Si", "guest": "La", "share": 0.1, "nitrogen": 0.3}, "what": "one cell of amorphous Si₀.₉La₀.₁O₁.₁₉N₀.₅₁", "formula": "La4N22O51Si39", "method": "Quenched from the melt with the learned potential PET-MAD, which also gave the vibrations, and relaxed with its cell in r²SCAN (our DFT code). The gap with vibrations is from one snapshot, so its difference from the gap at rest is noisy. A gap is at Γ. It passes over one filled level for every 20 anions, and up to as many empty ones that are spread over fewer than ten atoms. The optical permittivity is from r²SCAN in VASP.", "check_against_measurements": {"summary": "Barriers for holes were compared with 18 photoemission values from three groups, mostly of simple oxides on GaN. A change of insulator within one group's values was 0.63 eV off, against 1.03 eV for predicting no change, but among the metal oxides alone it was hardly better than predicting no change. Barriers for electrons failed the same check (1.6 eV off, no better than no change), and oxynitrides, the interface's own dipole and the other properties are unchecked.", "properties": {"barrier for holes": {"bar": "missed, with an error in a change of 0.63 eV, where 0.5 was allowed and predicting no change gives 1.03", "least_change_taken_as_resolved": "0.65 eV"}}, "failed": {"barrier for electrons": "an error in a change of 1.63 eV, against a bar of 0.50 and 1.60 for predicting no change"}}, "known_limit": "Against 12 measured cases on GaN and SiC, ten of this method's conduction edges were within about 0.8 eV, as often high as low. MgO's was about 3 eV too low, and that of an oxide of Al and Ti 1.5 eV too high. So a change in the barrier for electrons between insulators was no better than predicting none.", "caveats": ["By our own rule, a cell is partly crystallised if its cations' strongest Bragg peak is over half a perfect crystal's. Glassy ones have 0.15 to 0.4 of it, and some lie between.", "The hybrid's gaps of these glasses can miss those of real films by about 2 eV either way. Silica's is 9.9 eV against a measured 8.9 (Afanas'ev and Stesmans, 2000), and MgO's barriers on GaN are 2.3 eV for holes and 0.1 for electrons, against a measured 1.2 and 2.8 (Supardan and colleagues, 2019)."], "quench_ps": 13.8, "partly_crystallised": false, "density_g_cm3": 2.782, "optical_permittivity_zz": 2.823, "gap_ev": {"r2scan": 4.239, "hse06": 5.239, "dielectric_dependent_pbe0": 6.929, "dielectric_dependent_pbe0_with_vibrations": 6.546}, "cations": {"La": {"anions_around": 6.5, "median_bond_angstrom": 2.556}, "Si": {"anions_around": 3.974, "median_bond_angstrom": 1.65}}, "largest_force_left_ev_angstrom": 0.045, "structure_from_learned_potential": {"lattice_angstrom": [[11.82, 0.0, 0.0], [0.0, 11.82, 0.0], [0.0, 0.0, 11.82]], "sites_fractional": [["N", 0.023, 0.9403, 0.1815], ["O", 0.1768, 0.1382, 0.8702], ["N", 0.9193, 0.844, 0.9713], ["O", 0.9208, 0.874, 0.5712], ["N", 0.5568, 0.2537, 0.2816], ["O", 0.5506, 0.5311, 0.2873], ["O", 0.3309, 0.8535, 0.8841], ["Si", 0.9901, 0.533, 0.5219], ["O", 0.9855, 0.4584, 0.1818], ["O", 0.8354, 0.0424, 0.0828], ["O", 0.682, 0.5981, 0.6656], ["N", 0.4916, 0.7122, 0.3933], ["O", 0.0493, 0.4485, 0.6145], ["N", 0.2222, 0.9727, 0.0514], ["Si", 0.1622, 0.4127, 0.6877], ["O", 0.7557, 0.449, 0.8185], ["Si", 0.1451, 0.0791, 0.9888], ["Si", 0.3183, 0.8734, 0.0194], ["O", 0.9274, 0.1759, 0.515], ["O", 0.5531, 0.6673, 0.1096], ["O", 0.4365, 0.1028, 0.9179], ["Si", 0.4072, 0.7299, 0.5021], ["Si", 0.4691, 0.1451, 0.288], ["Si", 0.8036, 0.735, 0.2602], ["Si", 0.7433, 0.1283, 0.0287], ["O", 0.8022, 0.8074, 0.1443], ["Si", 0.8049, 0.7658, 0.0131], ["O", 0.7734, 0.1611, 0.6767], ["O", 0.4559, 0.9208, 0.0434], ["Si", 0.9089, 0.8706, 0.8286], ["Si", 0.0754, 0.2143, 0.8094], ["Si", 0.1232, 0.4542, 0.1834], ["O", 0.0964, 0.8135, 0.3586], ["O", 0.1318, 0.8067, 0.5805], ["Si", 0.8001, 0.1376, 0.5439], ["O", 0.993, 0.0092, 0.3934], ["La", 0.498, 0.7237, 0.918], ["O", 0.9156, 0.4611, 0.4278], ["N", 0.8143, 0.6258, 0.0067], ["O", 0.1303, 0.1407, 0.1139], ["Si", 0.4316, 0.9876, 0.5027], ["N", 0.8079, 0.9775, 0.8105], ["Si", 0.6037, 0.6324, 0.3657], ["N", 0.7514, 0.0035, 0.4978], ["N", 0.7466, 0.3802, 0.2867], ["La", 0.4147, 0.0012, 0.7549], ["O", 0.4266, 0.854, 0.5573], ["O", 0.1389, 0.1717, 0.4342], ["N", 0.5178, 0.0254, 0.3742], ["Si", 0.4898, 0.0577, 0.0326], ["Si", 0.037, 0.0986, 0.4872], ["Si", 0.6968, 0.3646, 0.1466], ["La", 0.5001, 0.8343, 0.229], ["N", 0.8416, 0.5962, 0.2355], ["N", 0.1543, 0.4713, 0.8274], ["O", 0.3802, 0.5381, 0.1336], ["O", 0.3469, 0.1859, 0.3392], ["Si", 0.6368, 0.511, 0.7626], ["N", 0.609, 0.5673, 0.893], ["O", 0.2267, 0.6198, 0.9831], ["Si", 0.7073, 0.8707, 0.82], ["Si", 0.2538, 0.1021, 0.3986], ["O", 0.4231, 0.6218, 0.5851], ["O", 0.2186, 0.0166, 0.2912], ["O", 0.28, 0.7177, 0.4448], ["O", 0.4494, 0.0969, 0.1587], ["Si", 0.5174, 0.543, 0.1534], ["Si", 0.0423, 0.8975, 0.6268], ["O", 0.7798, 0.1782, 0.9058], ["O", 0.5222, 0.4574, 0.7029], ["O", 0.9653, 0.1431, 0.7741], ["O", 0.0747, 0.0277, 0.5994], ["O", 0.582, 0.4297, 0.1053], ["Si", 0.8125, 0.5003, 0.3453], ["O", 0.0269, 0.879, 0.7621], ["Si", 0.1517, 0.0149, 0.1748], ["O", 0.1778, 0.5867, 0.1936], ["Si", 0.078, 0.4235, 0.9463], ["N", 0.2997, 0.028, 0.5065], ["O", 0.0303, 0.3024, 0.9045], ["Si", 0.9937, 0.8949, 0.3179], ["O", 0.1404, 0.2765, 0.7075], ["O", 0.0183, 0.0315, 0.9665], ["O", 0.5779, 0.8758, 0.7827], ["Si", 0.1428, 0.7359, 0.4622], ["N", 0.6924, 0.2019, 0.4685], ["Si", 0.6174, 0.0666, 0.4818], ["O", 0.6698, 0.7349, 0.294], ["N", 0.5273, 0.0512, 0.5916], ["Si", 0.398, 0.5216, 0.6798], ["N", 0.7148, 0.5689, 0.4369], ["Si", 0.7589, 0.6362, 0.5605], ["O", 0.8104, 0.7785, 0.7833], ["O", 0.8921, 0.6112, 0.5826], ["O", 0.6267, 0.0569, 0.0261], ["O", 0.6906, 0.8202, 0.953], ["O", 0.7194, 0.2366, 0.1078], ["Si", 0.7378, 0.5241, 0.9388], ["Si", 0.2525, 0.5647, 0.8641], ["Si", 0.6656, 0.2822, 0.3565], ["Si", 0.8957, 0.5325, 0.0989], ["O", 0.1754, 0.3931, 0.2913], ["La", 0.2646, 0.4963, 0.417], ["N", 0.867, 0.8287, 0.3532], ["N", 0.2859, 0.4478, 0.6255], ["Si", 0.2788, 0.6336, 0.1119], ["O", 0.16, 0.4068, 0.057], ["O", 0.7333, 0.7707, 0.5351], ["O", 0.7865, 0.4354, 0.058], ["Si", 0.8137, 0.872, 0.4867], ["Si", 0.9438, 0.9598, 0.0584], ["O", 0.9806, 0.5105, 0.9824], ["N", 0.0966, 0.6032, 0.4614], ["Si", 0.8312, 0.1181, 0.7934], ["N", 0.3697, 0.5929, 0.8023], ["N", 0.3278, 0.7663, 0.1157]]}, "structure_after_r2scan": {"lattice_angstrom": [[11.907, 0.024, -0.181], [0.024, 11.825, 0.092], [-0.181, 0.092, 11.767]], "sites_fractional": [["N", 0.0218, 0.9356, 0.1849], ["O", 0.1732, 0.1446, 0.8825], ["N", 0.9153, 0.8465, 0.9748], ["O", 0.9235, 0.8661, 0.5718], ["N", 0.5481, 0.259, 0.2833], ["O", 0.5589, 0.526, 0.2743], ["O", 0.3282, 0.8636, 0.8819], ["Si", 0.9897, 0.5321, 0.5217], ["O", 0.9937, 0.475, 0.1851], ["O", 0.8348, 0.0439, 0.0836], ["O", 0.6817, 0.5917, 0.659], ["N", 0.4813, 0.69, 0.3858], ["O", 0.0474, 0.4462, 0.6163], ["N", 0.2216, 0.9716, 0.0579], ["Si", 0.1604, 0.4124, 0.692], ["O", 0.7494, 0.4471, 0.8235], ["Si", 0.1423, 0.08, 0.998], ["Si", 0.318, 0.8774, 0.018], ["O", 0.932, 0.1734, 0.5166], ["O", 0.5579, 0.6701, 0.1034], ["O", 0.4349, 0.106, 0.9142], ["Si", 0.4082, 0.7242, 0.4973], ["Si", 0.4663, 0.1462, 0.286], ["Si", 0.7973, 0.7343, 0.2614], ["Si", 0.7423, 0.1299, 0.0267], ["O", 0.7933, 0.8082, 0.145], ["Si", 0.8011, 0.7698, 0.0138], ["O", 0.7766, 0.1649, 0.6718], ["O", 0.4555, 0.9242, 0.0442], ["Si", 0.9059, 0.8705, 0.8303], ["Si", 0.0719, 0.2177, 0.8154], ["Si", 0.1292, 0.4586, 0.185], ["O", 0.0914, 0.8152, 0.3692], ["O", 0.1336, 0.7997, 0.5923], ["Si", 0.8049, 0.1362, 0.541], ["O", 0.9877, 0.0096, 0.3927], ["La", 0.4965, 0.7315, 0.9135], ["O", 0.9162, 0.46, 0.4266], ["N", 0.8151, 0.6303, 0.0061], ["O", 0.1284, 0.1356, 0.1251], ["Si", 0.4409, 0.9856, 0.4997], ["N", 0.8071, 0.9786, 0.8054], ["Si", 0.6012, 0.6237, 0.3612], ["N", 0.7559, 0.0014, 0.4984], ["N", 0.7467, 0.3782, 0.283], ["La", 0.4142, 0.0119, 0.7478], ["O", 0.4416, 0.8487, 0.5414], ["O", 0.1415, 0.1632, 0.4364], ["N", 0.5196, 0.0252, 0.3714], ["Si", 0.4899, 0.0608, 0.0308], ["Si", 0.0381, 0.0938, 0.4876], ["Si", 0.7023, 0.3674, 0.1401], ["La", 0.4976, 0.8331, 0.2298], ["N", 0.8357, 0.5966, 0.2354], ["N", 0.1521, 0.4736, 0.8292], ["O", 0.3876, 0.5382, 0.114], ["O", 0.3436, 0.1777, 0.3357], ["Si", 0.635, 0.5134, 0.7618], ["N", 0.614, 0.581, 0.8859], ["O", 0.2217, 0.6259, 0.9809], ["Si", 0.7055, 0.8737, 0.8152], ["Si", 0.2564, 0.0955, 0.4032], ["O", 0.4187, 0.6212, 0.5895], ["O", 0.2197, 0.0036, 0.3009], ["O", 0.2772, 0.7213, 0.4479], ["O", 0.4497, 0.101, 0.1549], ["Si", 0.5232, 0.5432, 0.1408], ["Si", 0.0426, 0.8907, 0.6324], ["O", 0.7769, 0.1775, 0.9022], ["O", 0.5188, 0.4574, 0.7081], ["O", 0.9647, 0.1439, 0.7778], ["O", 0.0767, 0.0197, 0.6007], ["O", 0.5882, 0.4317, 0.0913], ["Si", 0.8106, 0.4987, 0.344], ["O", 0.0244, 0.8752, 0.7682], ["Si", 0.1515, 0.0072, 0.1824], ["O", 0.1936, 0.5858, 0.1954], ["Si", 0.0751, 0.4279, 0.9469], ["N", 0.3112, 0.0288, 0.5157], ["O", 0.0254, 0.3078, 0.9053], ["Si", 0.9886, 0.8936, 0.3213], ["O", 0.1381, 0.2768, 0.7135], ["O", 0.0167, 0.033, 0.9709], ["O", 0.5758, 0.8793, 0.7769], ["Si", 0.1422, 0.7347, 0.4705], ["N", 0.6964, 0.1982, 0.4619], ["Si", 0.6224, 0.0649, 0.48], ["O", 0.6652, 0.7341, 0.299], ["N", 0.5364, 0.0483, 0.5897], ["Si", 0.3946, 0.5215, 0.6862], ["N", 0.714, 0.5627, 0.4353], ["Si", 0.7593, 0.6321, 0.5576], ["O", 0.8072, 0.7797, 0.784], ["O", 0.8924, 0.6089, 0.5808], ["O", 0.6255, 0.0605, 0.0253], ["O", 0.6885, 0.826, 0.9498], ["O", 0.7201, 0.2385, 0.1045], ["Si", 0.7385, 0.5299, 0.9375], ["Si", 0.25, 0.5668, 0.8656], ["Si", 0.6638, 0.2817, 0.3512], ["Si", 0.8979, 0.5382, 0.0989], ["O", 0.178, 0.3935, 0.2949], ["La", 0.2643, 0.4975, 0.4238], ["N", 0.863, 0.8277, 0.3537], ["N", 0.2836, 0.446, 0.6326], ["Si", 0.2853, 0.6343, 0.1069], ["O", 0.1586, 0.409, 0.0593], ["O", 0.7337, 0.7672, 0.533], ["O", 0.7923, 0.4389, 0.0576], ["Si", 0.8143, 0.8687, 0.4875], ["Si", 0.9422, 0.961, 0.0605], ["O", 0.9791, 0.5146, 0.9815], ["N", 0.0969, 0.6024, 0.4659], ["Si", 0.8312, 0.1194, 0.7919], ["N", 0.3669, 0.5936, 0.8067], ["N", 0.3334, 0.7669, 0.1121]]}, "run_times": ["r²SCAN and HSE06 on the channel's crystal in our DFT code (8 atoms): 8 s on 16 vCPUs (Intel Xeon).", "melt, quench and vibrations of the glass with PET-MAD, 6 runs (116 atoms): 2,713 to 3,152 s each on 4 vCPUs (AMD EPYC).", "r²SCAN relaxation of the glass in our DFT code, 6 runs (116 atoms): 167 to 418 s each on 16 vCPUs (AMD EPYC, Intel Xeon).", "levels of the glass in our DFT code, once with HSE06 and twice with dielectric-dependent PBE0, 6 runs (116 atoms): 195 to 285 s each on 16 vCPUs (AMD EPYC).", "melt and quench of the insulator on the channel with PET-MAD, 10 runs (289 atoms): 888 to 1,805 s each on 16 vCPUs (AMD EPYC, Intel Xeon).", "r²SCAN relaxation of the stack in our DFT code, 10 runs (385 atoms): 167 to 795 s each on 16 vCPUs (AMD EPYC, Intel Xeon)."]}